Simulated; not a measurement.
{"material": "amorphous SiO₂/largely crystalline HfO₂ with an oxide layer of 75% Ta and 25% Zr", "family": "dipole layers between amorphous silica and largely crystalline hafnia", "design": {"dopant": "Zr", "codopant": "Ta", "share": 75}, "added_cations_1e14_per_cm2": {"Ta": 5.44, "Zr": 1.81}, "method": "Learned potentials made this structure. NEP89 quenched the two films, and PET-MAD relaxed them, and then, with every mass set to 25 u, melted the middle of the stack at 5000 K, held it at 3200 K for 4.5 ps, cooled it to 1400 K in 9 ps and then to 100 K, and relaxed it. r²SCAN at 500 eV (PAW, Γ point, dipole correction) then relaxed it for up to 12 steps, towards 0.12 eV/Å. Atoms tagged 0 stayed where the potentials put them, and those tagged 2 moved as one body. The undoped stacks' and crystalline oxides' values were calculated beforehand in the DFT code, with the same PAW files. A threshold shift is the vacuum step of a blank, which is the same stack with a layer of HfO₂, less this stack's.", "check_against_measurements": "This method missed its check: for six elements, differences between mean shifts were 0.32 V off, where 0.25 was allowed and predicting no change gives 0.44. That supports a large change's direction, and not its size. The other quantities are unchecked. No measured shift was compared for Zr.", "limits": "There is no silicon channel, gate metal or fixed charge, and the layer was put at the interface by hand. The potentials have no explicit long-range electrostatics. PET-MAD's energies favour large dipoles more than r²SCAN's do, so it probably exaggerates differences between layers. The slab's free faces can set its gap. The melt's height is fixed by an assumed volume for each oxide, which the added thickness mostly repeats.", "note": "This is one small glass. Its step scatters from glass to glass by 0.6 to 1.2 V, depending on the layer, so only the mean of many is a prediction. A state's shares are as the DFT code divides it among the atoms, and another division would give other shares.", "zero_of_the_shifts": "The blank only adds HfO₂ to HfO₂, which should shift nothing, yet its vacuum step lies 0.26 ± 0.05 V from that of the stack with no layer, for an unknown cause. So the zero of these shifts is unsure by about that much, and those from the blank were mostly more negative than the measured ones. This layer's mean shift is negative from the blank and positive from the stack with no layer, so the calculation doesn't show which way it moves a threshold.", "threshold_shift_of_all_cells_V": {"mean": -0.092, "standard_error": 0.071, "cells": 126, "mean_from_the_stack_with_no_layer": 0.18}, "r2SCAN": {"vacuum_step_hafnia_less_silica_eV": -0.494, "slab_gap_eV": 3.025, "highest_filled_state_shares": {"Si": 0.0, "O": 0.95, "Hf": 0.05, "Ta": 0.0, "Zr": 0.0}, "lowest_empty_state_shares": {"Si": 0.0, "O": 0.33, "Hf": 0.01, "Ta": 0.64, "Zr": 0.02}, "threshold_shift_V": -1.347, "largest_force_left_eV_per_angstrom": 0.108, "dopants": {"Ta": {"effective_coordination_number": 4.93, "oxygen_bond_angstrom": 1.945, "share_of_its_oxygens_on_Si": 0.26, "share_of_its_oxygens_on_Hf": 0.43}, "Zr": {"effective_coordination_number": 5.3, "oxygen_bond_angstrom": 2.068, "share_of_its_oxygens_on_Si": 0.0, "share_of_its_oxygens_on_Hf": 0.7}}, "Si_O_Si_bridges": 44, "oxygens_on_one_Si": 9, "O_O_bonds": 0}, "structure_from_the_learned_potentials": {"cell_angstrom": [10.5, 10.5, 30.0], "elements": "Si O O O O Si Si O O O Si O Si O O Si Si O Si Si O O O O O O O Si O O Si O O O O O O O Si O Si Si O O Si O Si O O O O Si O O O O Si O O O Si O O Si O O Si O O Si Si Si O O O O Hf O O Hf Hf O O O O O Hf O O O O O Hf O O O Hf O O O O O O Hf O O Hf Hf Hf O O O O O Hf O O Hf Hf Hf O O Hf O O Hf O O O O Hf Hf O O Hf O Hf O Hf Hf O Hf Hf O O O O Ta Ta O O O O Ta O O O O Zr O Ta O Zr Ta O O O O O O Ta", "tags": "111110100100100011010101010011010011110010011010100100100001111001011011112111211211121112121122212211112122121221111112222221212122112222122222111111111111111111111111111", "positions_angstrom": [[9.246, 4.712, 11.671], [7.099, 7.541, 12.193], [2.219, 8.378, 11.451], [0.327, 1.412, 15.077], [5.318, 0.968, 15.617], [1.683, 9.349, 6.048], [9.127, 7.073, 9.667], [3.358, 4.165, 8.644], [4.925, 0.256, 5.806], [8.918, 8.648, 10.15], [9.61, 0.079, 6.232], [5.833, 0.377, 8.272], [3.226, 1.883, 11.579], [0.012, 7.313, 8.924], [5.95, 8.423, 5.476], [5.747, 9.278, 8.542], [8.269, 2.071, 10.165], [2.483, 3.249, 12.051], [7.364, 8.308, 6.32], [6.17, 1.236, 12.268], [2.105, 6.207, 7.891], [0.184, 4.524, 12.429], [8.967, 1.576, 6.054], [6.935, 1.81, 13.59], [4.511, 8.769, 7.597], [5.731, 8.806, 10.083], [7.072, 8.589, 7.904], [4.584, 9.181, 6.003], [9.111, 0.755, 10.544], [2.351, 0.577, 11.906], [1.116, 0.447, 8.353], [4.636, 1.771, 12.369], [8.209, 4.13, 6.744], [3.106, 8.949, 5.325], [8.345, 6.615, 14.507], [4.686, 7.424, 15.809], [6.834, 1.846, 10.908], [6.141, 10.092, 12.269], [8.014, 2.541, 6.976], [8.266, 6.064, 8.645], [7.36, 6.318, 13.262], [0.682, 6.831, 7.52], [0.907, 7.991, 6.441], [0.046, 9.641, 12.036], [5.928, 8.584, 11.692], [1.533, 2.036, 8.338], [9.944, 9.883, 10.55], [8.243, 2.182, 8.548], [1.523, 4.96, 10.239], [2.145, 10.183, 7.36], [6.48, 2.259, 6.569], [1.654, 9.66, 12.27], [10.131, 0.107, 7.79], [10.202, 5.732, 6.864], [7.95, 4.938, 12.622], [7.892, 6.78, 6.151], [8.597, 5.654, 7.095], [3.987, 2.076, 7.378], [8.492, 9.428, 5.913], [9.352, 6.156, 10.953], [1.693, 4.65, 11.837], [3.598, 6.517, 10.085], [8.967, 3.426, 10.734], [5.31, 1.259, 7.01], [0.48, 10.253, 5.354], [3.523, 1.923, 9.988], [3.064, 2.584, 8.576], [0.885, 10.202, 9.774], [4.578, 7.826, 12.21], [2.675, 5.5, 9.211], [3.252, 7.149, 11.564], [1.632, 4.602, 16.402], [8.804, 10.232, 19.127], [5.888, 5.87, 13.872], [1.978, 9.222, 22.861], [3.172, 5.518, 16.028], [0.363, 9.508, 19.131], [2.052, 0.349, 19.114], [8.977, 9.222, 22.86], [2.017, 1.647, 20.621], [2.925, 7.206, 17.378], [3.729, 8.896, 24.674], [3.829, 5.338, 20.998], [0.05, 0.137, 17.245], [0.234, 0.01, 20.924], [1.974, 1.249, 22.66], [8.945, 5.874, 16.264], [10.012, 7.944, 19.924], [1.565, 8.46, 16.417], [5.478, 3.97, 22.86], [5.1, 8.363, 20.259], [8.978, 3.974, 22.863], [5.533, 6.367, 20.431], [7.176, 0.036, 21.054], [3.727, 1.203, 24.614], [0.226, 6.455, 24.625], [3.729, 10.335, 23.143], [7.238, 2.508, 20.272], [7.228, 6.454, 24.619], [1.979, 3.974, 22.858], [8.573, 3.314, 15.758], [7.3, 7.376, 19.594], [3.692, 0.204, 21.106], [5.472, 1.508, 20.636], [0.23, 3.644, 24.673], [4.23, 6.374, 18.628], [5.477, 7.749, 24.25], [0.227, 10.337, 23.144], [3.627, 9.493, 19.463], [7.226, 3.644, 24.675], [2.072, 8.229, 19.055], [0.227, 8.897, 24.673], [8.975, 1.25, 22.663], [3.831, 2.91, 17.663], [3.571, 4.409, 19.229], [7.261, 5.323, 21.047], [0.359, 5.483, 15.832], [8.942, 1.26, 20.471], [8.962, 6.449, 20.499], [8.977, 7.75, 24.25], [8.979, 6.501, 22.666], [3.729, 6.454, 24.622], [5.477, 2.498, 24.249], [5.475, 1.249, 22.663], [0.227, 1.204, 24.616], [0.102, 3.915, 19.212], [7.226, 8.895, 24.674], [8.929, 5.162, 18.451], [5.475, 6.497, 22.666], [8.181, 0.788, 15.991], [8.978, 2.498, 24.249], [1.977, 7.751, 24.254], [10.46, 5.156, 20.794], [3.921, 2.68, 20.519], [0.228, 5.089, 23.151], [5.479, 9.22, 22.858], [3.728, 5.087, 23.149], [7.228, 1.203, 24.621], [7.333, 3.768, 18.665], [7.228, 5.086, 23.148], [1.976, 6.501, 22.669], [1.978, 2.499, 24.246], [7.229, 10.337, 23.146], [3.727, 3.645, 24.674], [0.043, 2.492, 20.703], [4.022, 9.032, 17.542], [2.317, 3.381, 15.411], [5.193, 5.588, 15.568], [8.341, 9.25, 15.842], [0.558, 3.342, 17.113], [9.173, 2.448, 18.572], [6.585, 2.562, 17.343], [5.356, 0.244, 19.096], [3.712, 2.271, 16.006], [6.81, 9.374, 17.276], [8.943, 7.748, 16.87], [9.899, 9.423, 14.847], [1.924, 3.265, 19.427], [6.931, 9.321, 19.36], [5.638, 4.516, 19.214], [9.887, 1.901, 16.541], [2.593, 5.903, 12.419], [5.254, 9.44, 16.046], [6.911, 2.295, 15.484], [1.959, 9.477, 13.849], [6.752, 5.428, 16.571], [2.768, 0.596, 15.969], [6.875, 8.98, 14.777], [1.842, 5.288, 17.984], [5.203, 3.519, 15.249], [1.17, 10.01, 15.498]]}, "structure_after_r2SCAN": {"cell_angstrom": [10.5, 10.5, 30.0], "elements": "Si O O O O Si Si O O O Si O Si O O Si Si O Si Si O O O O O O O Si O O Si O O O O O O O Si O Si Si O O Si O Si O O O O Si O O O O Si O O O Si O O Si O O Si O O Si Si Si O O O O Hf O O Hf Hf O O O O O Hf O O O O O Hf O O O Hf O O O O O O Hf O O Hf Hf Hf O O O O O Hf O O Hf Hf Hf O O Hf O O Hf O O O O Hf Hf O O Hf O Hf O Hf Hf O Hf Hf O O O O Ta Ta O O O O Ta O O O O Zr O Ta O Zr Ta O O O O O O Ta", "tags": "111110100100100011010101010011010011110010011010100100100001111001011011112111211211121112121122212211112122121221111112222221212122112222122222111111111111111111111111111", "positions_angstrom": [[9.212, 4.71, 11.657], [7.022, 7.49, 12.182], [2.158, 8.374, 11.446], [0.128, 1.34, 15.097], [5.132, 0.89, 15.611], [1.683, 9.349, 6.048], [9.123, 7.071, 9.666], [3.358, 4.165, 8.644], [4.925, 0.256, 5.806], [8.893, 8.645, 10.125], [9.61, 0.079, 6.232], [5.833, 0.377, 8.272], [3.176, 1.864, 11.573], [0.012, 7.313, 8.924], [5.95, 8.423, 5.476], [5.747, 9.278, 8.542], [8.25, 2.072, 10.165], [2.445, 3.24, 12.033], [7.364, 8.308, 6.32], [6.131, 1.225, 12.256], [2.105, 6.207, 7.891], [0.15, 4.522, 12.418], [8.967, 1.576, 6.054], [6.834, 1.796, 13.604], [4.511, 8.769, 7.597], [5.712, 8.796, 10.075], [7.072, 8.589, 7.904], [4.584, 9.181, 6.003], [9.085, 0.751, 10.524], [2.294, 0.57, 11.925], [1.116, 0.447, 8.353], [4.588, 1.729, 12.339], [8.209, 4.13, 6.744], [3.106, 8.949, 5.325], [8.189, 6.517, 14.51], [4.437, 7.344, 15.719], [6.817, 1.855, 10.914], [6.139, 10.083, 12.245], [8.014, 2.541, 6.976], [8.266, 6.064, 8.645], [7.234, 6.245, 13.24], [0.682, 6.831, 7.52], [0.907, 7.991, 6.441], [-0.014, 9.646, 12.021], [5.892, 8.576, 11.688], [1.533, 2.036, 8.338], [9.913, 9.882, 10.53], [8.243, 2.182, 8.548], [1.51, 4.958, 10.226], [2.145, 10.183, 7.36], [6.48, 2.259, 6.569], [1.586, 9.65, 12.276], [10.131, 0.107, 7.79], [10.202, 5.732, 6.864], [7.874, 4.908, 12.551], [7.892, 6.78, 6.151], [8.597, 5.654, 7.095], [3.987, 2.076, 7.378], [8.492, 9.428, 5.913], [9.348, 6.156, 10.95], [1.659, 4.646, 11.827], [3.58, 6.522, 10.092], [8.964, 3.422, 10.714], [5.31, 1.259, 7.01], [0.48, 10.253, 5.354], [3.493, 1.904, 9.984], [3.064, 2.584, 8.576], [0.867, 10.201, 9.769], [4.518, 7.861, 12.205], [2.675, 5.5, 9.211], [3.205, 7.157, 11.565], [1.427, 4.495, 16.396], [8.577, 10.136, 19.116], [5.748, 5.777, 13.799], [1.74, 9.112, 22.859], [2.973, 5.402, 16.012], [0.134, 9.395, 19.121], [1.821, 0.245, 19.112], [8.738, 9.112, 22.858], [1.796, 1.538, 20.624], [2.711, 7.102, 17.342], [3.49, 8.786, 24.672], [3.602, 5.235, 20.991], [-0.175, 0.024, 17.232], [0.002, -0.103, 20.913], [1.735, 1.139, 22.658], [8.752, 5.784, 16.286], [9.777, 7.845, 19.93], [1.36, 8.379, 16.394], [5.239, 3.86, 22.858], [4.873, 8.263, 20.246], [8.74, 3.864, 22.861], [5.297, 6.275, 20.43], [6.943, -0.081, 21.046], [3.488, 1.093, 24.612], [-0.012, 6.345, 24.622], [3.49, 10.225, 23.141], [7.0, 2.39, 20.289], [6.989, 6.344, 24.617], [1.74, 3.864, 22.856], [8.376, 3.238, 15.797], [7.071, 7.272, 19.596], [3.463, 0.091, 21.093], [5.234, 1.38, 20.638], [-0.008, 3.534, 24.671], [3.995, 6.288, 18.616], [5.238, 7.639, 24.248], [-0.012, 10.227, 23.142], [3.401, 9.385, 19.435], [6.988, 3.534, 24.673], [1.845, 8.125, 19.013], [-0.012, 8.787, 24.671], [8.736, 1.14, 22.661], [3.6, 2.79, 17.664], [3.348, 4.317, 19.224], [7.028, 5.208, 21.028], [0.157, 5.387, 15.836], [8.717, 1.141, 20.472], [8.73, 6.351, 20.514], [8.738, 7.64, 24.248], [8.74, 6.391, 22.664], [3.49, 6.344, 24.62], [5.238, 2.388, 24.247], [5.236, 1.139, 22.661], [-0.012, 1.094, 24.614], [-0.112, 3.809, 19.226], [6.987, 8.785, 24.672], [8.701, 5.068, 18.444], [5.236, 6.387, 22.664], [7.973, 0.717, 16.003], [8.739, 2.388, 24.247], [1.738, 7.641, 24.252], [10.219, 5.054, 20.793], [3.709, 2.573, 20.501], [-0.011, 4.979, 23.149], [5.24, 9.11, 22.856], [3.49, 4.977, 23.146], [6.99, 1.093, 24.618], [7.115, 3.675, 18.726], [6.989, 4.976, 23.146], [1.738, 6.391, 22.667], [1.739, 2.389, 24.244], [6.99, 10.227, 23.144], [3.489, 3.535, 24.672], [-0.183, 2.381, 20.702], [3.831, 8.9, 17.525], [2.098, 3.275, 15.404], [4.992, 5.519, 15.491], [8.151, 9.161, 15.849], [0.357, 3.242, 17.126], [8.951, 2.344, 18.58], [6.37, 2.511, 17.361], [5.132, 0.131, 19.08], [3.503, 2.184, 16.002], [6.611, 9.281, 17.266], [8.765, 7.666, 16.88], [9.69, 9.362, 14.83], [1.705, 3.174, 19.452], [6.706, 9.213, 19.353], [5.406, 4.436, 19.186], [9.675, 1.814, 16.566], [2.558, 5.9, 12.413], [5.051, 9.345, 16.038], [6.714, 2.217, 15.514], [1.822, 9.449, 13.857], [6.528, 5.402, 16.505], [2.57, 0.497, 15.993], [6.684, 8.893, 14.786], [1.636, 5.179, 17.97], [4.994, 3.438, 15.254], [0.966, 9.94, 15.495]]}, "run_times": ["melt and quench of 2 cells with the learned potential PET-MAD, 64 runs (171 atoms): 2,105 to 7,622 s each on 4 vCPUs (AMD EPYC, Intel Xeon).", "r²SCAN relaxation, 127 runs (171 atoms): 131 to 678 s each on 16 vCPUs (AMD EPYC, Intel Xeon).", "HSE06 single point, 4 runs (171 atoms): 549 to 724 s each on 16 vCPUs (AMD EPYC)."]}